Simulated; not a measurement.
{"formula": "NaEuHgSb", "space_group": "F-43m", "property": "magnetocrystalline anisotropy and orbital moments", "method": {"name": "r²SCAN with spin–orbit coupling, by second variation with a local stand-in for r²SCAN's exchange–correlation kernel in the spins' response", "program": "dft", "known_error": "On insulators of Gd and Eu in our tests, the results that passed our checks missed the measured anisotropy by up to 0.4 meV for each such atom."}, "notes": ["These values belong to the calculated collinear order, which may well not be the real one, and another order would have others.", "The finest k-mesh has 125 points, with 71 empty bands and a smearing of 0.05 eV.", "No self-consistent runs were made, and second variation alone can be far off for an f shell.", "By its cubic symmetry the crystal has no anisotropy of second order.", "The remaining notes are on the crystal's structure and ground state.", "r²SCAN can make the volume of a compound of divalent Eu 5% too small.", "r²SCAN puts europium's filled 4f states too high, so the real gap may be much wider than r²SCAN's.", "The ground state's two gaps alone don't show whether spin–orbit coupling has inverted the bands.", "With spin–orbit coupling a gap in r²SCAN+rVV10 is usually too narrow, unless the bands are inverted, so it needn't be nearer the real one than the gap without.", "r²SCAN+rVV10 can choose the wrong magnetic order, or give one to a crystal that really has none."], "values": {"anisotropy_constant_MJ_per_m3": null}, "structure": {"cell": {"a": 7.61}, "sites": [["Na", "4a", 0, 0, 0], ["Eu", "4b", 0.5, 0.5, 0.5], ["Hg", "4c", 0.25, 0.25, 0.25], ["Sb", "4d", 0.75, 0.75, 0.75]], "relaxed_in": "r²SCAN+rVV10", "starting_structure": "a calculated one from the Open Quantum Materials Database"}, "ground_state": {"method": "r²SCAN+rVV10", "program": "dft", "energy_above_hull_meV_per_atom": 0, "magnetic_order": "ferromagnetic"}, "notes_on_the_results": {"notes": ["None of the figures below is given as a value, since in r²SCAN Eu's f shell has an orbital moment of 0.13 μB against its spin, so it isn't just half filled, and semilocal functionals misjudge f levels that lie so near the Fermi level.", "Spin–orbit coupling is added to the collinear state by second variation. In r²SCAN the spin moments within atomic spheres are Eu 6.89, Sb −0.07 μB. The net spin moment gives μ₀M = 0.74 T. Without spin–orbit coupling, and on a rough k-mesh, the gap is about 0.3 eV.", "Orbital moments within atomic spheres, in second variation, with the spins along a, and positive where parallel to the atom's spin: Eu −0.134; Hg −0.010 μB."]}, "run_times": {"this_property": ["r²SCAN single point with force-theorem magnetic anisotropy (4 atoms, 5×5×5 k-mesh, spin-polarised): 38 s on 4 vCPUs (Intel Xeon)."]}}